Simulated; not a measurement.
{"formula": "YbB2O4Cl", "space_group": "P-1", "property": "band gap", "method": {"name": "HSE06, without phonons or spin–orbit coupling", "program": "dft", "known_error": "We have no test on such magnets, and in our tests on 44 magnetic insulators of 3d metals HSE06 missed the measured gap by 0.7 eV on average."}, "notes": ["Spin–orbit coupling, which is left out, splits a partly filled f shell, and may change this gap markedly.", "Coordinates of k are in the reciprocal axes of the conventional cell.", "The remaining notes are on the crystal's structure and ground state.", "r²SCAN binds trivalent Yb too weakly, by about 0.6 eV for each Yb atom beyond its usual error, and divalent YbCl₂ by 0.4, in our tests against measurement. It also puts Yb's filled 4f levels too high, which narrows the gap of a compound of divalent Yb or closes it.", "r²SCAN can choose the wrong magnetic order, or give one to a crystal that really has none."], "caution": "The crystal's structure or ground state is in some doubt; see the notes after the results.", "values": {"band_gap_eV": 3.02, "gap_type": "direct", "valence_top_at": "zone-boundary point k = (0, 0, 0.5)", "conduction_bottom_at": "zone-boundary point k = (0, 0, 0.5)", "least_direct_gap_eV": 3.02, "band_gap_with_spin_orbit_eV": null}, "structure": {"cell": {"a": 4.226, "b": 6.25, "c": 7.928, "alpha": 83.53, "beta": 86.89, "gamma": 76.43}, "sites": [["Yb", "2i", 0.0809, 0.0687, 0.2139], ["B", "2i", 0.189, 0.346, 0.851], ["B", "2i", 0.3865, 0.44, 0.1984], ["O", "2i", 0.0523, 0.4619, 0.1821], ["O", "2i", 0.1329, 0.1567, 0.9291], ["O", "2i", 0.4433, 0.7692, 0.7858], ["O", "2i", 0.5065, 0.3658, 0.8173], ["Cl", "2i", 0.0902, 0.2138, 0.5383]], "relaxed_in": "r²SCAN", "starting_structure": "a guess, made by putting other elements into another crystal's structure, and relaxing or resizing it with learned potentials"}, "ground_state": {"method": "r²SCAN", "program": "dft", "energy_above_hull_meV_per_atom": 38, "band_gap_eV": 0.25, "band_gap_with_spin_orbit_eV": 0.27, "magnetic_order": "ferromagnetic", "kind_of_order_is_decided_in_this_method": false}, "notes_on_the_results": {"notes": ["Both edges belong to the minority spin.", "The conduction bands are as low at the zone-boundary point k = (0, 0.5, 0.5), to within 0.01 eV.", "HSE06 with spin–orbit coupling isn't set up here for magnets. The change that the coupling makes in r²SCAN would leave a gap of 3.04 eV, but what it does to this partly filled shell there needn't hold in HSE06.", "The remaining notes are on the crystal's structure and ground state.", "The magnetic order is undecided, since the lowest states are too close to rank with confidence."]}, "run_times": {"this_property": ["HSE06 single point with band energies (16 atoms, 40 k-points, bands at 7 k-points, spin-polarised): 70 min on 16 vCPUs (Intel Xeon)."]}}